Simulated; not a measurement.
{"formula": "Mg2Au3Al5", "space_group": "Cmc2_1", "property": "orbital make-up of the electronic states", "method": {"name": "r²SCAN, with Löwdin's projections of the states", "program": "our DFT code", "known_error": "In our tests on 61 crystals, our DFT code and VASP agreed within 0.05 eV on a centre and 1 point on a share nine times in ten, but another choice of orbitals often changes a share by 10 to 60% of itself, and typically moves a centre by 0.1 eV, or by 0.3 for an early metal's d and 0.7 for a metal's p."}, "notes": ["Our DFT code projects the states on free atoms' orbitals, made orthogonal by Löwdin's method, and our own script averages over energy, so counts and shares are approximate.", "A shell's centre is the mean energy of the middle 80% of its filled states, over all its element's atoms, and its marks are the means around their 10% and 90% points. Its count includes its share of the bonds, so a formally empty shell has one too.", "Energies are from the Fermi level, and states are counted down to −12 eV, or −17 for Al 3p. A shell may have gaps between its marks, so its centre is a mean and needn't be a level. Weight in a distant band can pull a mark far out, and the centre too.", "Densities of states are of both spins, and are converged to about 5%, except beside narrow peaks and in dips. Those at the Fermi level are averaged over about 0.1 eV, so beside a steep edge they take in its tail.", "The rest of the states lies in shells that aren't named, such as most elements' outer s, or in no orbital, as between the atoms. Most metals' empty p shells aren't projected on, so their neighbours' counts and shares take in part of that weight.", "These states are calculated without spin–orbit coupling, which would split Au 5d."], "structure": {"cell": {"a": 4.103, "b": 24.182, "c": 7.2}, "sites": [["Mg", "4a", 0, 0.0232, 0], ["Mg", "4a", 0, 0.3208, 0.1166], ["Au", "4a", 0, 0.1145, 0.7804], ["Au", "4a", 0, 0.2662, 0.6292], ["Au", "4a", 0, 0.4567, 0.7758], ["Al", "4a", 0, 0.0986, 0.4019], ["Al", "4a", 0, 0.2047, 0.323], ["Al", "4a", 0, 0.2094, 0.9309], ["Al", "4a", 0, 0.3757, 0.5304], ["Al", "4a", 0, 0.4435, 0.1494]], "relaxed_in": "r²SCAN", "starting_structure": "a calculated one from the Alexandria database"}, "values": {"filled_shells": {"Au 5d": {"electrons_per_atom": 9.6, "centre_eV": -5.99, "lower_mark_eV": -7.1, "upper_mark_eV": -4.7}, "Al 3p": {"electrons_per_atom": 2.5, "centre_eV": -3.74, "lower_mark_eV": -7.9, "upper_mark_eV": -0.6}}, "states_at_the_fermi_level_per_eV_per_atom": 0.25, "mean_states_per_eV_per_atom_in_ranges_from_the_fermi_level": {"−1.5 to 0 eV": 0.34, "−0.3 to 0 eV": 0.3, "0 to 0.3 eV": 0.22, "0 to 1.5 eV": 0.27}, "shares_at_the_fermi_level_percent": {"Al 3p": 62, "Au 5d": 7, "the rest": 31}, "states_at_the_fermi_level_per_eV_per_atom_of_its_element": {"Au 5d": 0.058, "Al 3p": 0.31}}, "ground_state": {"method": "r²SCAN", "program": "our DFT code", "energy_above_hull_meV_per_atom": 75, "magnetic_order": "none"}, "notes_on_the_results": {"notes": ["Within 1.5 eV of the Fermi level the density of states, per eV and atom and averaged over about 0.1 eV, is highest (0.41) at −0.65 eV. Within 1.5 eV of the Fermi level it is lowest (0.21) at +0.20 eV."]}, "run_times": {"this_property": ["Our DFT code, r²SCAN single point with density of states (20 atoms, 405 k-points, 2,304-point k-mesh for the density of states): 1.9 min on 16 vCPUs (AMD EPYC)."]}}